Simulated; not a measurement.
{"formula": "Tb4N2Se3", "space_group": "C2/m", "property": "vacancy", "of": {"defect": "N vacancy", "charge": 0}, "method": {"name": "r²SCAN supercell, relaxed in a fixed cell", "program": "our DFT code", "known_error": "In 25 pure metals the vacancy's energy was 0.3 eV from the measured one on average and up to 1.1 eV off, and five vacancies other than O's in compounds with a gap were 0.2 to 1.1 eV too low; no alloy or metallic compound was checked, and of magnetic compounds only two oxides, whose O vacancies were 0.3 and 0.9 eV too high."}, "notes": ["It is in a supercell of 63 atoms that repeats every 10.3 Å.", "The 4f electrons of Tb are held in the core, so a vacancy's electrons or holes can't change their number here. If they do in the real crystal, the vacancy takes less energy.", "In the compound the chemical potential of N is at most its element's, and wherever it is lower, the vacancy costs less by as much.", "This functional tends to spread electrons that may really be localised, with a distortion and a deep level, and no starting structure was made to localise a single one.", "Only the neutral defect was calculated, though in a crystal with a gap a charged one may cost less.", "The remaining notes are on the crystal's structure and ground state.", "Tb is calculated as trivalent, with its 4f electrons held in the core, so their moment and levels are left out. Its PAW file is pslibrary's, regenerated with an added f projector that was set by agreement with VASP.", "The gap in r²SCAN is typically 20 to 30% too narrow, by our tests."], "caution": "Some of these results are doubtful; see the notes after them.", "structure": {"cell": {"a": 13.35, "b": 3.936, "c": 10.29, "beta": 129.61}, "sites": [["Tb", "4i", 0.2433, 0, 0.3596], ["Tb", "4i", 0.4422, 0, 0.1516], ["N", "4i", 0.352, 0, 0.6378], ["Se", "2a", 0, 0, 0], ["Se", "4i", 0.166, 0, 0.7721]], "relaxed_in": "r²SCAN", "starting_structure": "a measured one from the Crystallography Open Database"}, "values": {"formation_energy_with_its_atom_put_in_its_element_eV": 3.68, "the_same_with_no_atom_moved_eV": 4.35, "element_as": "N₂ molecules", "change_of_net_moment_without_4f_moments_muB": null}, "ground_state": {"method": "r²SCAN", "program": "our DFT code", "energy_above_hull_meV_per_atom": 0, "magnetic_order_without_4f_moments": "none"}, "notes_on_the_results": {"notes": ["Relaxing moves the nearest atoms: 4 Tb by 0.06 to 0.28 Å outwards.", "It has no moment in this cell, where both spins share an odd number of electrons equally, though a lone vacancy would have at least one unpaired. The crystal's gap in r²SCAN is 1.66 eV, and the vacancy leaves 2.0 electrons in it, about 1.2 eV above the valence band, and 1.0 electrons in the conduction band or near it. Electrons or holes crowd the band of so small a cell, and an estimate of that, 0.03 eV, has been taken off the energy. Even so, the vacancy's energy can lie 0.5 eV from a lone one's.", "A learned potential (PET-OMat) gave DFT its first guess, and found no other low minimum by pushing the atoms around this vacancy.", "The remaining notes are on the crystal's structure and ground state.", "Learned potentials relaxed some other structures of this formula and put them higher, and DFT didn't calculate them, so one may still be lower."]}, "run_times": {"this_property": ["The learned potential PET-OMat, relaxations of a supercell with a vacancy (62 atoms, 1 defect position): 32 s on 16 vCPUs (AMD EPYC).", "Our DFT code, r²SCAN relaxation in a fixed cell, 2 runs (6 k-points): 22 s (62 atoms, 4 steps) and 38 s (63 atoms, 5 steps) on 16 vCPUs (AMD EPYC).", "Our DFT code, r²SCAN single point, 4 runs (62 atoms): from 24 s (6 k-points) to 52 s (6 k-points, spin-polarised) on 16 vCPUs (AMD EPYC), summing to 2.5 min.", "Our DFT code, r²SCAN single point, 2 runs (9 atoms): 17 s (42 k-points) and 26 s (84 k-points) on 4 vCPUs (AMD EPYC).", "Together these used 68 vCPU-minutes.", "Its runs, timed or not, include those on the perfect crystal, but not any shared ones behind its element's energy."]}}